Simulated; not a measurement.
{"series": "F at the O vacancy of amorphous SiO₂ in a stack of SiO₂ on strained Si₀.₇₅Ge₀.₂₅(001), by its depth at interface 1, strained Si₀.₇₅Ge₀.₂₅(001) under SiO₂", "what_changes": "its depth, and with it the local bonds and strain, which differ from site to site", "about": "These values are gathered from the members' own records, and the series may have further members that aren't given here. A pair of members is compared in the methods that have both. The methods disagree on it if two put it in opposite orders, each by more than any stated margin, and it's otherwise too close to tell if one is within that margin. Signs are counted likewise. A percentage is null where the mean size is within the margin. Agreement between methods doesn't show that they're right.", "quantities": [{"quantity": "the binding energy against the free atoms or radicals, in eV, with the Fermi level at mid-gap in Si₀.₇₅Ge₀.₂₅", "methods_and_checks": ["Plane-wave PAW DFT, with waves that fade out about a cutoff of 510 eV and end at 561, the one k-point (¼, ¼, ¼) and 0.01 eV of Gaussian smearing. The meta-GGA r²SCAN and the screened hybrid HSE06 each relaxed all the atoms, at a fixed lattice. The learned potential PET-MAD proposed the forms. Each defect is in its lowest held charge, and a group such as OH is whole unless a note says otherwise. A layer's band edges are calculated apart, in the same functional on a k-mesh, and lined up by the potential at its inner atoms. They are the bulk material's, and lack a thin layer's confinement, though a monolayer's are those of the lone sheet. A crystal's have r²SCAN's shift from spin–orbit coupling, which nothing else has, and a glass's lie in the tails of its bands. Against 10 measured activation energies of H₂'s reaction with dangling bonds and of the H's loss, with zero-point terms, HSE06 was 0.35 eV off on average (16% of their size). That missed our marks, but beat predicting no change between like cases. The others' mean misses were: HISS 0.36 eV (17%), r²SCAN 0.39 eV (18%). At the Si and Ge of a channel, its barriers counted from H₂ in the gas were on average 0.33 eV too low (21%), and its energies to free an H atom 0.48 eV too high (18%). Some of the measured barriers count from H₂ dissolved in the oxide, which could move that first error by 0.1 eV (6%) either way. Those are all in Si, SiGe, SiC or SiO₂, and no other material's, passivant's or step's energy was checked. r²SCAN's anharmonic X–H stretches were on average 2.6% from 12 measured ones, some of them on free surfaces. That failed our check, as it did no better between like cases than predicting no change. Against 10 measured levels of dangling bonds at Si and SiC under SiO₂, HSE06 was 0.58 eV off on average (28% of the gap). That failed our check, as it did no better between like cases than predicting no change. On Si its +1/0 levels were on average 0.31 eV too low (28%), and its 0/−1 levels 0.13 eV too high (12%). On SiC those of a C adatom over a second-layer C, which may not be the measured centre, were 2.01 eV too high (62%). Against 46 measured levels of main-group defects in bulk crystals, placed in the middle of such stacks' channels, HSE06 gave a value for 43, and was 0.13 eV off on average (7% of the gap). That missed our marks, but beat predicting no change between like cases. Against 24 measured levels of transition metals placed likewise, HSE06 was 0.18 eV off on average (13% of the gap). That passed our check. Against 9 measured levels in insulators, which are less surely assigned, HSE06 gave a value for 7, and was 0.54 eV off on average (8% of the insulator's calculated gap), mostly too low. That missed our marks, but beat predicting no change between like cases. Against 36 measured valence offsets at insulators, HSE06 was 0.73 eV off on average (36% of their size), mostly too low. That missed our marks, but beat predicting no change between like cases. HSE06's isotropic hyperfine couplings were a median of 22% from 9 measured ones. That missed our marks, but beat predicting no change between like cases. On SiO₂ on strained Si₀.₇₅Ge₀.₂₅(001): The disorder of so small a cell leaves a built-in field of about 0.5 V/nm in the film, in HSE06, which shifts its levels with depth. The alloy's order has two planes of pure Si and two of half Ge in turn, which a trend with depth will follow. The three planes beside interface 2 have no Ge."], "members": [{"member": "at a depth of -0.3 Å (O208, which was bonded to two Si)", "note": "At mid-gap HSE06 has the charge 0 when bare, and +1 with the passivant.", "HSE06": 4.42, "HISS": 4.68, "r²SCAN": 4.58}, {"member": "at a depth of 0.4 Å (O203, which was bonded to two Si)", "note": "At mid-gap HSE06 has the charge 0 when bare, and +1 with the passivant.", "HSE06": 4.1, "HISS": 4.36, "r²SCAN": 4.33}, {"member": "at a depth of 1.8 Å (O200, which was bonded to two Si)", "note": "At mid-gap HSE06 has the charge 0 when bare, and +1 with the passivant.", "HSE06": 4.39, "HISS": 4.69, "r²SCAN": 4.55}, {"member": "at a depth of 5.6 Å (O153, which was bonded to two Si)", "note": "At mid-gap HSE06 has the charge 0 when bare, and +1 with the passivant. With the passivant: In charge −1 the atoms ended in different forms in HSE06 and r²SCAN, so part of their difference is one of structure.", "HSE06": 4.61, "HISS": 5.0, "r²SCAN": 4.72}], "agreement": {"margin": 0.05, "all methods": {"on_each_member's_sign": {"agree": 4, "disagree": 0}, "on_each_pair's_order": {"agree": 5, "disagree": 0, "too_close_to_tell": 1}}, "HISS against HSE06": {"on_each_member's_sign": {"agree": 4, "disagree": 0}, "on_each_pair's_order": {"agree": 5, "disagree": 0, "too_close_to_tell": 1}, "mean_difference": 0.303, "mean_absolute_difference_as_percent_of_the_mean_size": 6.9, "mean_absolute_difference_in_changes_between_members_as_percent_of_their_mean_size": 27.6}, "r²SCAN against HSE06": {"on_each_member's_sign": {"agree": 4, "disagree": 0}, "on_each_pair's_order": {"agree": 5, "disagree": 0, "too_close_to_tell": 1}, "mean_difference": 0.165, "mean_absolute_difference_as_percent_of_the_mean_size": 3.8, "mean_absolute_difference_in_changes_between_members_as_percent_of_their_mean_size": 23.1}}}, {"quantity": "the energy that passivation takes up, in eV, with atoms exchanged with their elements and the Fermi level at mid-gap in Si₀.₇₅Ge₀.₂₅", "methods_and_checks": ["Plane-wave PAW DFT, with waves that fade out about a cutoff of 510 eV and end at 561, the one k-point (¼, ¼, ¼) and 0.01 eV of Gaussian smearing. The meta-GGA r²SCAN and the screened hybrid HSE06 each relaxed all the atoms, at a fixed lattice. The learned potential PET-MAD proposed the forms. Each defect is in its lowest held charge, and a group such as OH is whole unless a note says otherwise. A layer's band edges are calculated apart, in the same functional on a k-mesh, and lined up by the potential at its inner atoms. They are the bulk material's, and lack a thin layer's confinement, though a monolayer's are those of the lone sheet. A crystal's have r²SCAN's shift from spin–orbit coupling, which nothing else has, and a glass's lie in the tails of its bands. Against 10 measured activation energies of H₂'s reaction with dangling bonds and of the H's loss, with zero-point terms, HSE06 was 0.35 eV off on average (16% of their size). That missed our marks, but beat predicting no change between like cases. The others' mean misses were: HISS 0.36 eV (17%), r²SCAN 0.39 eV (18%). At the Si and Ge of a channel, its barriers counted from H₂ in the gas were on average 0.33 eV too low (21%), and its energies to free an H atom 0.48 eV too high (18%). Some of the measured barriers count from H₂ dissolved in the oxide, which could move that first error by 0.1 eV (6%) either way. Those are all in Si, SiGe, SiC or SiO₂, and no other material's, passivant's or step's energy was checked. r²SCAN's anharmonic X–H stretches were on average 2.6% from 12 measured ones, some of them on free surfaces. That failed our check, as it did no better between like cases than predicting no change. Against 10 measured levels of dangling bonds at Si and SiC under SiO₂, HSE06 was 0.58 eV off on average (28% of the gap). That failed our check, as it did no better between like cases than predicting no change. On Si its +1/0 levels were on average 0.31 eV too low (28%), and its 0/−1 levels 0.13 eV too high (12%). On SiC those of a C adatom over a second-layer C, which may not be the measured centre, were 2.01 eV too high (62%). Against 46 measured levels of main-group defects in bulk crystals, placed in the middle of such stacks' channels, HSE06 gave a value for 43, and was 0.13 eV off on average (7% of the gap). That missed our marks, but beat predicting no change between like cases. Against 24 measured levels of transition metals placed likewise, HSE06 was 0.18 eV off on average (13% of the gap). That passed our check. Against 9 measured levels in insulators, which are less surely assigned, HSE06 gave a value for 7, and was 0.54 eV off on average (8% of the insulator's calculated gap), mostly too low. That missed our marks, but beat predicting no change between like cases. Against 36 measured valence offsets at insulators, HSE06 was 0.73 eV off on average (36% of their size), mostly too low. That missed our marks, but beat predicting no change between like cases. HSE06's isotropic hyperfine couplings were a median of 22% from 9 measured ones. That missed our marks, but beat predicting no change between like cases. On SiO₂ on strained Si₀.₇₅Ge₀.₂₅(001): The disorder of so small a cell leaves a built-in field of about 0.5 V/nm in the film, in HSE06, which shifts its levels with depth. The alloy's order has two planes of pure Si and two of half Ge in turn, which a trend with depth will follow. The three planes beside interface 2 have no Ge."], "members": [{"member": "at a depth of -0.3 Å (O208, which was bonded to two Si)", "note": "At mid-gap HSE06 has the charge 0 when bare, and +1 with the passivant.", "HSE06": -3.65, "HISS": -4.03, "r²SCAN": -3.72}, {"member": "at a depth of 0.4 Å (O203, which was bonded to two Si)", "note": "At mid-gap HSE06 has the charge 0 when bare, and +1 with the passivant.", "HSE06": -3.33, "HISS": -3.71, "r²SCAN": -3.47}, {"member": "at a depth of 1.8 Å (O200, which was bonded to two Si)", "note": "At mid-gap HSE06 has the charge 0 when bare, and +1 with the passivant.", "HSE06": -3.61, "HISS": -4.04, "r²SCAN": -3.7}, {"member": "at a depth of 5.6 Å (O153, which was bonded to two Si)", "note": "At mid-gap HSE06 has the charge 0 when bare, and +1 with the passivant. With the passivant: In charge −1 the atoms ended in different forms in HSE06 and r²SCAN, so part of their difference is one of structure.", "HSE06": -3.83, "HISS": -4.35, "r²SCAN": -3.86}], "agreement": {"margin": 0.05, "all methods": {"on_each_member's_sign": {"agree": 4, "disagree": 0}, "on_each_pair's_order": {"agree": 5, "disagree": 0, "too_close_to_tell": 1}}, "HISS against HSE06": {"on_each_member's_sign": {"agree": 4, "disagree": 0}, "on_each_pair's_order": {"agree": 5, "disagree": 0, "too_close_to_tell": 1}, "mean_difference": -0.427, "mean_absolute_difference_as_percent_of_the_mean_size": 11.9, "mean_absolute_difference_in_changes_between_members_as_percent_of_their_mean_size": 30.5}, "r²SCAN against HSE06": {"on_each_member's_sign": {"agree": 4, "disagree": 0}, "on_each_pair's_order": {"agree": 5, "disagree": 0, "too_close_to_tell": 1}, "mean_difference": -0.0825, "mean_absolute_difference_as_percent_of_the_mean_size": 2.3, "mean_absolute_difference_in_changes_between_members_as_percent_of_their_mean_size": 22.7}}}, {"quantity": "the level +1/0 with the passivant, in eV over the valence edge of Si₀.₇₅Ge₀.₂₅", "methods_and_checks": ["Plane-wave PAW DFT, with waves that fade out about a cutoff of 510 eV and end at 561, the one k-point (¼, ¼, ¼) and 0.01 eV of Gaussian smearing. The meta-GGA r²SCAN and the screened hybrid HSE06 each relaxed all the atoms, at a fixed lattice. The learned potential PET-MAD proposed the forms. Each defect is in its lowest held charge, and a group such as OH is whole unless a note says otherwise. A layer's band edges are calculated apart, in the same functional on a k-mesh, and lined up by the potential at its inner atoms. They are the bulk material's, and lack a thin layer's confinement, though a monolayer's are those of the lone sheet. A crystal's have r²SCAN's shift from spin–orbit coupling, which nothing else has, and a glass's lie in the tails of its bands. Against 10 measured activation energies of H₂'s reaction with dangling bonds and of the H's loss, with zero-point terms, HSE06 was 0.35 eV off on average (16% of their size). That missed our marks, but beat predicting no change between like cases. The others' mean misses were: HISS 0.36 eV (17%), r²SCAN 0.39 eV (18%). At the Si and Ge of a channel, its barriers counted from H₂ in the gas were on average 0.33 eV too low (21%), and its energies to free an H atom 0.48 eV too high (18%). Some of the measured barriers count from H₂ dissolved in the oxide, which could move that first error by 0.1 eV (6%) either way. Those are all in Si, SiGe, SiC or SiO₂, and no other material's, passivant's or step's energy was checked. r²SCAN's anharmonic X–H stretches were on average 2.6% from 12 measured ones, some of them on free surfaces. That failed our check, as it did no better between like cases than predicting no change. Against 10 measured levels of dangling bonds at Si and SiC under SiO₂, HSE06 was 0.58 eV off on average (28% of the gap). That failed our check, as it did no better between like cases than predicting no change. On Si its +1/0 levels were on average 0.31 eV too low (28%), and its 0/−1 levels 0.13 eV too high (12%). On SiC those of a C adatom over a second-layer C, which may not be the measured centre, were 2.01 eV too high (62%). Against 46 measured levels of main-group defects in bulk crystals, placed in the middle of such stacks' channels, HSE06 gave a value for 43, and was 0.13 eV off on average (7% of the gap). That missed our marks, but beat predicting no change between like cases. Against 24 measured levels of transition metals placed likewise, HSE06 was 0.18 eV off on average (13% of the gap). That passed our check. Against 9 measured levels in insulators, which are less surely assigned, HSE06 gave a value for 7, and was 0.54 eV off on average (8% of the insulator's calculated gap), mostly too low. That missed our marks, but beat predicting no change between like cases. Against 36 measured valence offsets at insulators, HSE06 was 0.73 eV off on average (36% of their size), mostly too low. That missed our marks, but beat predicting no change between like cases. HSE06's isotropic hyperfine couplings were a median of 22% from 9 measured ones. That missed our marks, but beat predicting no change between like cases. On SiO₂ on strained Si₀.₇₅Ge₀.₂₅(001): The disorder of so small a cell leaves a built-in field of about 0.5 V/nm in the film, in HSE06, which shifts its levels with depth. The alloy's order has two planes of pure Si and two of half Ge in turn, which a trend with depth will follow. The three planes beside interface 2 have no Ge."], "members": [{"member": "at a depth of -0.3 Å (O208, which was bonded to two Si)", "note": "In HSE06 these two charges are never the lowest together.", "HSE06": 0.75, "HISS": 0.95, "TASK": 0.44, "r²SCAN": 0.45}, {"member": "at a depth of 0.4 Å (O203, which was bonded to two Si)", "HSE06": 0.61, "HISS": 0.81, "TASK": 0.19, "r²SCAN": 0.23}, {"member": "at a depth of 1.8 Å (O200, which was bonded to two Si)", "HSE06": 0.59, "HISS": 0.71, "TASK": 0.26, "r²SCAN": 0.27}, {"member": "at a depth of 5.6 Å (O153, which was bonded to two Si)", "note": "With the passivant: In charge −1 the atoms ended in different forms in HSE06 and r²SCAN, so part of their difference is one of structure.", "HSE06": 0.78, "HISS": 0.9, "TASK": 0.71, "r²SCAN": 0.48}], "agreement": {"margin": 0.05, "HISS against HSE06": {"on_each_member's_sign": {"agree": 4, "disagree": 0}, "on_each_pair's_order": {"agree": 4, "disagree": 0, "too_close_to_tell": 2}, "mean_difference": 0.16, "mean_absolute_difference_as_percent_of_the_mean_size": 23.4, "mean_absolute_difference_in_changes_between_members_as_percent_of_their_mean_size": 45.1}, "TASK against HSE06": {"on_each_member's_sign": {"agree": 4, "disagree": 0}, "on_each_pair's_order": {"agree": 4, "disagree": 0, "too_close_to_tell": 2}, "mean_difference": -0.282, "mean_absolute_difference_as_percent_of_the_mean_size": 41.4, "mean_absolute_difference_in_changes_between_members_as_percent_of_their_mean_size": 150.7}, "r²SCAN against HSE06": {"on_each_member's_sign": {"agree": 4, "disagree": 0}, "on_each_pair's_order": {"agree": 4, "disagree": 0, "too_close_to_tell": 2}, "mean_difference": -0.325, "mean_absolute_difference_as_percent_of_the_mean_size": 47.6, "mean_absolute_difference_in_changes_between_members_as_percent_of_their_mean_size": 36.6}}}, {"quantity": "the level 0/−1 with the passivant, in eV over the valence edge of Si₀.₇₅Ge₀.₂₅", "methods_and_checks": ["Plane-wave PAW DFT, with waves that fade out about a cutoff of 510 eV and end at 561, the one k-point (¼, ¼, ¼) and 0.01 eV of Gaussian smearing. The meta-GGA r²SCAN and the screened hybrid HSE06 each relaxed all the atoms, at a fixed lattice. The learned potential PET-MAD proposed the forms. Each defect is in its lowest held charge, and a group such as OH is whole unless a note says otherwise. A layer's band edges are calculated apart, in the same functional on a k-mesh, and lined up by the potential at its inner atoms. They are the bulk material's, and lack a thin layer's confinement, though a monolayer's are those of the lone sheet. A crystal's have r²SCAN's shift from spin–orbit coupling, which nothing else has, and a glass's lie in the tails of its bands. Against 10 measured activation energies of H₂'s reaction with dangling bonds and of the H's loss, with zero-point terms, HSE06 was 0.35 eV off on average (16% of their size). That missed our marks, but beat predicting no change between like cases. The others' mean misses were: HISS 0.36 eV (17%), r²SCAN 0.39 eV (18%). At the Si and Ge of a channel, its barriers counted from H₂ in the gas were on average 0.33 eV too low (21%), and its energies to free an H atom 0.48 eV too high (18%). Some of the measured barriers count from H₂ dissolved in the oxide, which could move that first error by 0.1 eV (6%) either way. Those are all in Si, SiGe, SiC or SiO₂, and no other material's, passivant's or step's energy was checked. r²SCAN's anharmonic X–H stretches were on average 2.6% from 12 measured ones, some of them on free surfaces. That failed our check, as it did no better between like cases than predicting no change. Against 10 measured levels of dangling bonds at Si and SiC under SiO₂, HSE06 was 0.58 eV off on average (28% of the gap). That failed our check, as it did no better between like cases than predicting no change. On Si its +1/0 levels were on average 0.31 eV too low (28%), and its 0/−1 levels 0.13 eV too high (12%). On SiC those of a C adatom over a second-layer C, which may not be the measured centre, were 2.01 eV too high (62%). Against 46 measured levels of main-group defects in bulk crystals, placed in the middle of such stacks' channels, HSE06 gave a value for 43, and was 0.13 eV off on average (7% of the gap). That missed our marks, but beat predicting no change between like cases. Against 24 measured levels of transition metals placed likewise, HSE06 was 0.18 eV off on average (13% of the gap). That passed our check. Against 9 measured levels in insulators, which are less surely assigned, HSE06 gave a value for 7, and was 0.54 eV off on average (8% of the insulator's calculated gap), mostly too low. That missed our marks, but beat predicting no change between like cases. Against 36 measured valence offsets at insulators, HSE06 was 0.73 eV off on average (36% of their size), mostly too low. That missed our marks, but beat predicting no change between like cases. HSE06's isotropic hyperfine couplings were a median of 22% from 9 measured ones. That missed our marks, but beat predicting no change between like cases. On SiO₂ on strained Si₀.₇₅Ge₀.₂₅(001): The disorder of so small a cell leaves a built-in field of about 0.5 V/nm in the film, in HSE06, which shifts its levels with depth. The alloy's order has two planes of pure Si and two of half Ge in turn, which a trend with depth will follow. The three planes beside interface 2 have no Ge."], "members": [{"member": "at a depth of -0.3 Å (O208, which was bonded to two Si)", "note": "In HSE06 these two charges are never the lowest together.", "HSE06": 0.61, "HISS": 1.0, "TASK": 0.27, "r²SCAN": 0.36}, {"member": "at a depth of 0.4 Å (O203, which was bonded to two Si)", "HSE06": 0.92, "HISS": 1.26, "TASK": 0.83, "r²SCAN": 0.67}, {"member": "at a depth of 1.8 Å (O200, which was bonded to two Si)", "HSE06": 0.76, "HISS": 1.09, "TASK": 0.63, "r²SCAN": 0.52}, {"member": "at a depth of 5.6 Å (O153, which was bonded to two Si)", "note": "With the passivant: In charge −1 the atoms ended in different forms in HSE06 and r²SCAN, so part of their difference is one of structure.", "r²SCAN": 0.87}]}]}